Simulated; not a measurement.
{"formula": "PtTe2", "space_group": "P-3m1", "property": "dilute substitutional solute", "of": {"solute": "Cu"}, "method": {"name": "r²SCAN+rVV10 supercell, relaxed in a fixed cell and corrected for its strain", "program": "dft", "known_error": "In pure non-magnetic metals, plain r²SCAN missed 22 measured heats of solution by 0.13 eV on average and up to 0.5, 32 changes of volume by 0.6 Å³ and up to 3.8, with transition metals' the worst, and 18 bindings with a vacancy by 0.07 eV and up to 0.2, and all three heats at saturation were 0.3 to 0.7 eV too high; no compound was checked."}, "notes": ["One atom of Cu took the place of one of Pt or Te in a supercell of 54 atoms that repeats every 12.1 Å, and the atoms were relaxed in the fixed cell. Each of two unlike sites was calculated.", "The values leave out spin–orbit coupling."], "values": {"replaces": "Pt", "heat_of_solution_from_its_element_eV": -0.08, "chemical_potential_of_the_replaced_atom_for_that_heat_from_its_element_eV": -1.28, "heat_of_solution_at_saturation_eV": 0.06, "change_of_volume_Å3_per_solute_atom": -1.8}, "structure": {"cell": {"a": 4.041, "c": 5.301}, "sites": [["Pt", "1a", 0, 0, 0], ["Te", "2d", "1/3", "2/3", 0.2569]], "relaxed_in": "r²SCAN+rVV10", "starting_structure": "a measured one from the Crystallography Open Database"}, "ground_state": {"method": "r²SCAN+rVV10", "program": "dft", "energy_above_hull_meV_per_atom": 0, "magnetic_order": "none"}, "notes_on_the_results": {"notes": ["Its heat of solution on Pt is −0.08 eV, counted from fcc Cu (space group Fm-3m), so dissolving it gives off heat. That is for the growth of the host that favours the solute most, with a chemical potential, counted from the element at 0 K, of −1.28 eV for Pt, in equilibrium with elemental Te. The heat would be 1.22 eV on Te, in the growth that favours each. So those differences needn't be site preferences. The Cu prefers the site of Pt to that of Te by 1.78 eV where the host is grown poorest in Pt, and the site of Pt to that of Te by 0.33 eV where it is poorest in Te. At saturation the heat on Pt is 0.06 eV, with chemical potentials, counted from the elements at 0 K, of −0.14 eV for Cu and −1.28 eV for Pt, in equilibrium with elemental Te and solid CuTe from the Materials Project. The higher the heat at saturation, the less dissolves.", "With the Cu on Pt, relaxing moves the nearest atoms: 6 Te by 0.01 Å outwards. The Cu stays on the site, and as nearest neighbours has 6 Te at 2.71 Å. By the cell's stress and the host's bulk modulus, each atom of Cu would shrink the crystal by 1.8 Å³, or 7% of a mean atom's volume. The Cu has next to no moment.", "On Te the Cu would change the volume by −10.8 Å³, and has 3 Pt at 2.72 Å and 3 Te at 3.15 Å.", "No site between the atoms was calculated. Each cell was relaxed again after the Cu had been pushed 0.3 Å off its place, so that no symmetry could hold it. That gained no more than 0.02 eV. A lower form may still have been missed. Zero-point motion and the entropy of vibrations are left out."]}, "run_times": {"this_property": ["Choice of a supercell: 4 s on 16 vCPUs (AMD EPYC).", "r²SCAN+rVV10 single point, 3 runs (3 atoms, 2,250 k-points): 11 to 14 s each on 4 vCPUs (AMD EPYC), summing to 38 s.", "r²SCAN+rVV10 single point, 4 runs (54 atoms): from 47 s (16 k-points, spin-polarised) to 2.5 min (5×5×5 k-mesh) on 16 vCPUs (AMD EPYC), summing to 5.5 min.", "r²SCAN+rVV10 relaxation in a fixed cell, 6 runs (54 atoms, 16 k-points): from 23 s (4 steps) to 3.0 min (7 steps) on 16 vCPUs (AMD EPYC), summing to 7.5 min.", "Together these used 3.5 vCPU-hours.", "Its runs, timed or not, include those on the perfect crystal, but not any shared ones behind its elements' energies and its competing phases."]}}